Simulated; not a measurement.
{"formula": "RbNpAu2Sb2", "space_group": "P-3m1", "property": "relaxed structure and formation energy", "method": {"name": "r²SCAN+rVV10", "program": "dft", "known_error": "On compounds of Pa to Cm in our tests, with or without rVV10, it missed over 50 measured formation enthalpies by 0.07 to 0.08 eV per atom and 147 volumes by 2.2% on average."}, "notes": ["A learned potential took the relaxation's first steps, and DFT finished it. No distortion of lower symmetry was looked for, except any that an order of spins or orbitals brings, so the crystal may be unstable against one.", "The values with spin–orbit coupling rest on a further run, with no atom moved and the spins started along c. All the others leave it out. With Pa to Cm we haven't tested the coupling's effect on the formation energy against measurement, and it can differ much between functionals and between programs.", "The hull is built from a list of measured and predicted phases of these elements, in the same method. Most of those were relaxed by a learned potential and then loosely by DFT, which in a few left the potential's cell as it was.", "In our tests the cohesive energies of 22 transition metals missed by 0.4 eV per atom on average, and a compound carries its elements' errors in proportion.", "In our tests the cohesive energies of Th to Cm missed by up to 1 eV per atom.", "The states at the Fermi level are averaged over about 0.1 eV.", "Our list of phases has no other structure of this formula, so none was compared.", "A partly filled 5f shell has several states in r²SCAN, and a calculation can end in one that is up to 0.1 eV per atom above the lowest, with another gap and another ranking of the magnetic orders. In our tests, r²SCAN's volumes for metals with moments on uranium, plutonium or americium ran from 6% too small to 15% too large.", "The moments on neptunium are the spins alone, without the orbital moment, which opposes the spin and is usually as large or larger. The real moments on neptunium, and their order, may be quite different, and in many such metals they vanish.", "Neptunium has no stable isotope, so this crystal is radioactive.", "r²SCAN+rVV10 can give a metal moments that are too large, or that the real one lacks, and can choose the wrong order."], "caution": "Some of these results are doubtful; see the notes after them.", "structure": {"cell": {"a": 4.659, "c": 9.333}, "sites": [["Rb", "1a", 0, 0, 0], ["Np", "1b", 0, 0, 0.5], ["Au", "2d", "1/3", "2/3", 0.3133], ["Sb", "2d", "1/3", "2/3", 0.7224]], "relaxed_in": "r²SCAN+rVV10", "before_relaxation": {"source": "a calculated one from the Alexandria database", "space_group": "P-3m1", "cell": {"a": 4.71, "c": 9.444}, "sites": [["Rb", "1a", 0, 0, 0], ["Np", "1b", 0, 0, 0.5], ["Au", "2d", "1/3", "2/3", 0.3242], ["Sb", "2d", "1/3", "2/3", 0.7166]]}}, "values": {"formation_energy_eV_per_atom": -0.654, "energy_above_hull_meV_per_atom": 0, "cohesive_energy_eV_per_atom": 3.81, "band_gap_eV": 0.0, "states_at_fermi_level_per_eV_per_atom": 0.12, "unenhanced_sommerfeld_coefficient_mJ_per_K2_per_mol_of_atoms": 0.29, "density_g_per_cm3": 9.09, "volume_Å3_per_atom": 29.23, "magnetic_order": "ferromagnetic", "kind_of_order_is_decided_in_this_method": false, "net_moment_μB_per_formula_unit": 4.07, "formation_energy_with_spin_orbit_eV_per_atom": -0.628, "band_gap_with_spin_orbit_eV": 0.0, "states_at_fermi_level_with_spin_orbit_per_eV_per_atom": 0.14, "dimensions_of_bonding": 3, "is_polar": false, "nearest_neighbours_Å": {"Au–Sb": 2.71, "Np–Au": 3.2, "Rb–Sb": 3.73}, "neighbours": {"Rb": "6 Sb at 3.73 Å, 6 Au at 3.97 Å, 6 Rb at 4.66 Å and 2 Np at 4.67 Å", "Np": "6 Au at 3.20 Å and 6 Sb at 3.40 Å", "Au": "3 Sb at 2.71 Å, 3 Np at 3.20 Å and 3 Rb at 3.97 Å [1 more Sb at 3.82 Å]", "Sb": "3 Au at 2.71 Å, 3 Np at 3.40 Å and 3 Rb at 3.73 Å"}, "lowest_mixture_of_other_formulas": [{"formula": "Rb3Au3Sb2", "space_group": "R-3m", "share_of_atoms": 0.444, "formation_energy_eV_per_atom": -0.511, "structure_is_from": "the Materials Project"}, {"formula": "NpAuSb2", "space_group": "P4/nmm", "share_of_atoms": 0.333, "formation_energy_eV_per_atom": -0.608, "structure_is_by_analogy": true}, {"formula": "NpAu3", "space_group": "Pmmn", "share_of_atoms": 0.111, "formation_energy_eV_per_atom": -0.512, "structure_is_by_analogy": true}, {"formula": "NpSb", "space_group": "Fm-3m", "share_of_atoms": 0.111, "formation_energy_eV_per_atom": -0.865, "structure_is_from": "the Materials Project"}], "energy_above_that_mixture_meV_per_atom": -71}, "notes_on_the_results": {"notes": ["Another state ties with parallel spins, which are shown by convention.", "The formation energy is relative to bcc Rb, α-Np, fcc Au and rhombohedral Sb.", "The magnetic order is undecided, since the lowest states are too close to rank with confidence.", "Its electrons could fill whole bands, but these overlap the next by at least 0.76 eV. DFT can miss strong correlation in the 5f bands of neptunium, so the real states at the Fermi level may be quite different."]}, "run_times": {"relaxation_and_ground_state": ["The learned potential PET-OMat, first guess at the structure, which DFT may not use (6 atoms): 6 s on 4 vCPUs (Intel Xeon).", "r²SCAN+rVV10 single point, 3 runs (6 atoms, spin-polarised): from 42 s (75 k-points) to 88 s (256 k-points, light settings) on 4 vCPUs (Intel Xeon), summing to 3.0 min.", "r²SCAN+rVV10 single point, 9 runs (spin-polarised): from 34 s (12 atoms, 288 k-points) to 3.4 min (24 atoms, 64 k-points, light settings) on 16 vCPUs (Intel Xeon), summing to 12 min.", "r²SCAN+rVV10 relaxation (6 atoms, 243 k-points, spin-polarised, 7 steps): 67 s on 16 vCPUs (Intel Xeon).", "r²SCAN+rVV10 single point with band energies (6 atoms, 576 k-points, bands at 153 k-points, spin-polarised): 62 s on 16 vCPUs (Intel Xeon).", "r²SCAN+rVV10 single point with density of states (6 atoms, 196 k-points, 1,568-point k-mesh for the density of states, spin-polarised): 44 s on 16 vCPUs (Intel Xeon).", "r²SCAN+rVV10+SOC single point with density of states (6 atoms, 196 k-points, 1,568-point k-mesh for the density of states): 3.4 min on 16 vCPUs (Intel Xeon).", "Together these used 5.0 vCPU-hours."]}}